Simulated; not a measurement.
{"formula": "Sb2S3", "space_group": "Pnma", "property": "the gap in a hybrid made for molecules, with unscreened exchange at long range", "method": {"name": "a long-range corrected hybrid, starting from the crystal as relaxed in r²SCAN+rVV10", "program": "dft", "settings": {"hybrid": "LC-wPBE"}, "run_in": "LC-ωPBE", "as_run": ["The DFT code calculated the crystal as relaxed in r²SCAN+rVV10, with no atom moved, in LC-ωPBE, which has no exact exchange at short range and 100% at long range, on PBE."], "in_general": "CAM-B3LYP (Yanai et al., 2004) and LC-ωPBE (Vydrov and Scuseria, 2006) lack a crystal's screening. Spin–orbit coupling and zero-point motion are left out. Allowing for those, in our tests CAM-B3LYP's gaps were 1 to 3 eV too wide in semiconductors and main-group oxides, and LC-ωPBE's 4 to 5, reaching 5 and 7 with partly filled d shells. CAM-B3LYP was within about 1 eV in alkali halides and alkaline-earth fluorides. The DFT code gives the levels and the moments. Our own scripts find the band edges, taking levels between the k-mesh's points from a like hybrid of shorter range."}, "notes": ["The DFT code calculated the crystal as relaxed in r²SCAN+rVV10, with no atom moved, in LC-ωPBE, which has no exact exchange at short range and 100% at long range, on PBE."], "structure": {"cell": {"a": 11.479, "b": 3.842, "c": 11.214}, "sites": [["Sb", "4c", 0.0289, 0.25, 0.1732], ["Sb", "4c", 0.3526, 0.25, 0.965], ["S", "4c", 0.0496, 0.25, 0.6223], ["S", "4c", 0.2046, 0.25, 0.3091], ["S", "4c", 0.376, 0.25, 0.5608]], "relaxed_in": "r²SCAN+rVV10", "starting_structure": "a measured one from the Crystallography Open Database"}, "values": {"band_gap_by_LC-ωPBE_in_eV": 5.9}, "notes_on_the_results": {"notes": ["Band gap (LC-ωPBE): 5.90 eV, indirect, from Γ to the zone-boundary point k = (0, 0, 0.5). At their nearest, the two edges' k-points lie 0.28 Å⁻¹ apart. The least direct gap is 5.99 eV, at Γ. r²SCAN+rVV10's own gap is 1.47 eV, and its least direct gap is 1.60 eV. Here k is in the reciprocal axes of the conventional cell."]}, "run_times": {"this_calculation": ["LC-ωPBE single point (20 atoms, 32 k-points): 3.0 min on 32 vCPUs (Intel Xeon).", "The DFT code, double-range-separated hybrid single point with band energies (20 atoms, 32 k-points, bands at 1 k-point): 1.8 min on 32 vCPUs (AMD EPYC).", "Together these used 2.6 vCPU-hours."]}}